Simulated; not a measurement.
{"formula": "Mg5GeBr12", "space_group": "C2/m", "property": "spin–orbit splittings at the band edges", "method": {"name": "r²SCAN with spin–orbit coupling", "program": "dft", "known_error": "In our tests on 11 semiconductors with no atom heavier than tellurium, r²SCAN's split-off energies were typically 5% under the measured ones (in Carrier and Wei, arXiv:cond-mat/0403409), while its gaps are usually too narrow, and its spin splittings have had only one test against measurement (Sakano et al., arXiv:1205.3005)."}, "notes": ["The bands, and so the gap, were made self-consistent with spin–orbit coupling, with no atom moved.", "The crystal has an inversion, which with time reversal keeps every level twofold, so no band's spins are split.", "Coordinates of k are in the reciprocal axes of the conventional cell.", "The remaining notes are on the crystal's structure and ground state.", "The gap of a halide in r²SCAN+rVV10 is typically 25 to 35% too narrow, by our tests."], "structure": {"cell": {"a": 6.69, "b": 11.588, "c": 12.74, "beta": 100.08}, "sites": [["Mg", "2a", 0, 0, 0], ["Mg", "4g", 0, 0.3335, 0], ["Mg", "4h", 0, 0.1667, 0.5], ["Ge", "2d", 0, 0.5, 0.5], ["Br", "4i", 0.193, 0, 0.6227], ["Br", "4i", 0.3731, 0, 0.119], ["Br", "8j", 0.1273, 0.1666, 0.8817], ["Br", "8j", 0.2148, 0.3261, 0.6227]], "relaxed_in": "r²SCAN+rVV10", "starting_structure": "a calculated one from the Alexandria database"}, "values": {"r²SCAN_gap_without_the_coupling_eV": 3.71, "r²SCAN_gap_with_the_coupling_eV": 3.69, "valence_top_at": "near k = (0.18, 0.17, −0.37)", "conduction_bottom_at": "zone-boundary point k = (0, 0, 0.5)", "valence_spin_splitting_meV": 0, "valence_spin_splitting_coefficient_α_eV_Å": 0, "conduction_spin_splitting_meV": 0, "conduction_spin_splitting_coefficient_α_eV_Å": 0}, "ground_state": {"method": "r²SCAN+rVV10", "program": "dft", "energy_above_hull_meV_per_atom": 6, "magnetic_order": "none"}, "notes_on_the_results": {"notes": ["Without the coupling, neither edge is a threefold level that lies clear of the other bands, so no split-off energy is given."]}, "run_times": {"this_property": ["r²SCAN single point (18 atoms, 24 k-points): 12 s on 4 vCPUs (Intel Xeon).", "r²SCAN single point (18 atoms, 105 k-points): 14 s on 16 vCPUs (Intel Xeon).", "r²SCAN single point with band energies, 2 runs (18 atoms, 24 k-points): 10 s (bands at 28 k-points) and 20 s (bands at 68 k-points) on 16 vCPUs (Intel Xeon).", "r²SCAN single point with band energies (18 atoms, 24 k-points, bands at 15 k-points): 17 s on 4 vCPUs (Intel Xeon).", "r²SCAN+SOC single point with band energies (18 atoms, 24 k-points, with a search for the band edges over many further k-points): 11 s on 16 vCPUs (AMD EPYC).", "Together these used 17 vCPU-minutes."]}}